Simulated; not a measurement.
{"formula": "Ag3SnSb", "space_group": "P2_1/m", "property": "plasma frequency and Fermi velocity", "method": {"name": "r²SCAN", "program": "The DFT code and BoltzTraP2 26.3.1", "known_error": "In our tests on 28 metals, its plasma frequencies missed the measured ones by 13% in the median and were mostly too high, most of all in the magnets Fe and FeSn, at 1.7 and 2.6 times the measured."}, "notes": ["BoltzTraP2 interpolated the bands from 1958 irreducible k-points. The sums over the Fermi surface are at 300 K, without spin–orbit coupling. The plasma frequency is Drude's, unscreened. All electrons are taken to have one mean free path λ, which isn't calculated. Correlations that make electrons heavier are left out."], "values": {"plasma_frequency_eV": 5.44, "rms_fermi_velocity_1e5_m_per_s": 8.36, "resistivity_times_mean_free_path_1e-16_ohm_m2": 14.7, "lowest_plasma_frequency_eV": 4.89, "highest_plasma_frequency_eV": 5.98, "resistivity_times_mean_free_path_along_best_axis_1e-16_ohm_m2": 12.3, "resistivity_times_mean_free_path_along_worst_axis_1e-16_ohm_m2": 17.9}, "structure": {"cell": {"a": 5.896, "b": 4.34, "c": 8.555, "beta": 100.59}, "sites": [["Ag", "2e", 0.0456, 0.25, 0.223], ["Ag", "2e", 0.1458, 0.25, 0.5827], ["Ag", "2e", 0.563, 0.25, 0.2386], ["Sn", "2e", 0.6628, 0.25, 0.6068], ["Sb", "2e", 0.2445, 0.25, 0.9427]], "relaxed_in": "r²SCAN", "starting_structure": "a calculated one from the Alexandria database"}, "ground_state": {"method": "r²SCAN", "program": "dft", "energy_above_hull_meV_per_atom": 114, "magnetic_order": "none"}, "notes_on_the_results": {"notes": ["The plasma frequency is 5.98 eV along b, 5.39 at 22° from [10−1] and 4.89 along [101], with a root mean square of 5.44. On their own k-mesh, these sums have 0.35 states per eV and atom at the Fermi level.", "The resistivity times λ is 12.3 × 10⁻¹⁶ Ω m² along b, 14.9 at 20° from a and 17.9 at 20° from the normal to the ab plane, with a harmonic mean of 14.7."]}, "run_times": {"this_property": ["r²SCAN single point with band energies, 8 runs (10 atoms, 210 k-points): from 7 s (bands at 102 k-points) to 39 s (bands at 979 k-points) on 16 vCPUs, summing to 3.4 min.", "BoltzTraP2, band interpolation and Boltzmann transport, 4 runs (10 atoms, 7 bands): from 5 s (102 irreducible k-points) to 21 s (1,958 irreducible k-points) on 4 vCPUs (AMD EPYC), summing to 43 s.", "Together these used 56 vCPU-minutes."]}}